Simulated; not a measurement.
{"formula": "Cd2GeSiAs4", "space_group": "I-4", "property": "point defect", "of": {"defect": "Al on Ge's site"}, "method": {"name": "HSE06 supercell at one k-point, with the atoms held where r²SCAN+rVV10 left them after a search in PBEsol, and corrected for its size", "program": "VASP 6.6.1, with our DFT code for the band gap and the permittivities, and pydefect 0.10.1 for the correction", "known_error": "Only two deep acceptors' levels were checked, which were 0.06 and 0.13 eV deeper than measured."}, "notes": ["Charges from +1 to −1 were calculated, in a supercell of 48 atoms whose images lie 10.9 Å apart. There, at one mean-value k-point, away from Γ, VASP relaxed eight defect structures with PBEsol, and then, with r²SCAN+rVV10, the best at each charge that the defect held. A relaxation stops, often at its first step in the second functional, once it is predicted to gain under 4 meV more in the first or 8 meV in the second, and that gain is counted. One that runs out of steps may have up to 50 meV left. The size correction (after Kumagai and Oba) uses a static permittivity of 14.9 to 15.0 by axis.", "Only the nearest neighbours are listed, so longer bonds may be left out.", "A shallow level's depth isn't the hybrid's own, since the model takes its mass and permittivity from the study in r²SCAN."], "caution": "The crystal's structure or ground state is in some doubt; see the notes after the results.", "values": {"host_band_gap_eV": 1.01, "stable_charges": [0, -1], "transition_levels": [{"charges": "0/-1", "above_valence_band_eV": 0.02, "below_conduction_band_eV": 0.99, "kind": "shallow acceptor"}]}, "structure": {"cell": {"a": 5.927, "c": 11.061}, "sites": [["Cd", "2a", 0, 0, 0], ["Cd", "2c", 0, 0.5, 0.25], ["Ge", "2b", 0, 0, 0.5], ["Si", "2d", 0, 0.5, 0.75], ["As", "8g", 0.2158, 0.2557, 0.6278]], "relaxed_in": "r²SCAN+rVV10", "starting_structure": "a calculated one from the Open Quantum Materials Database"}, "ground_state": {"method": "r²SCAN+rVV10", "program": "our DFT code", "energy_above_hull_meV_per_atom": 0, "magnetic_order": "none"}, "notes_on_the_results": {"notes": ["VASP then ran HSE06 on two of the defect's structures and on the perfect cell, with the atoms held. Those are the states that were stable in r²SCAN or might become so, and the hybrid hasn't tested any other charge. The valence-band top is the perfect cell's highest level, moved by r²SCAN's step from its k-point to the true top, and the gap of 1.0 eV is HSE06's by our DFT code.", "As the Fermi level rises through the gap, the defect's charge goes from 0 to −1. (0/−1) is shallow: no deeper state of its hole was found, and a hydrogen-like model with a calculated band mass of 0.27 free-electron masses binds it by roughly 0.016 eV. No positive state was found to be stable in the gap.", "Counting from the valence-band top, the study from r²SCAN+rVV10's energies, in the same gap, has (0/−1) shallow, about 0.016 eV from the valence-band top by a hydrogen-like model.", "At a charge of −1, it has 4 As at 2.42 Å, where Ge had 4 As at 2.44 Å.", "The remaining notes are on the crystal's structure and ground state.", "At its size, the gap in r²SCAN+rVV10 is typically 20 to 40% too narrow, by our tests, and can be under half the real one."]}, "run_times": {"this_property": ["Our DFT code, r²SCAN single point, 2 runs (8 atoms): 8 s (4×4×4 k-mesh) and 16 s (200 k-points) on 4 vCPUs (AMD EPYC).", "Our DFT code, r²SCAN single point with band energies, 3 runs (8 atoms): from 13 s (128 k-points, bands at 3 k-points) to 30 s (128 k-points, bands at 97 k-points) on 4 vCPUs (AMD EPYC), summing to 56 s.", "Our DFT code, HSE06 single point with band energies (8 atoms, 75 k-points, bands at 2 k-points): 71 s on 16 vCPUs (AMD EPYC).", "Our DFT code, r²SCAN DFPT Γ-point phonons, permittivity and Born charges with their ground state (8 atoms, 200 k-points, further k-points of its own for the field's response): 2.4 min on 16 vCPUs (AMD EPYC).", "pydefect, finite-size charge corrections, 8 runs: 2 to 3 s each on 4 vCPUs (AMD EPYC), summing to 19 s.", "Its runs, timed or not, include those on the perfect crystal, and the semilocal search for the defect's structures."]}}